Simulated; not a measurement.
{"formula": "GdTcRhSi2", "space_group": "I-4m2", "property": "optical response and colour of a metal", "method": {"name": "r²SCAN", "program": "dft", "known_error": "In our tests on 21 metals, its reflectance near 633 nm missed the measured one by 4 percentage points in the median, but by 19 to 28 in copper, TiN and AuAl₂, and in an earlier test by 38 in VN."}, "notes": ["The spectrum is that of independent particles, without local fields or spin–orbit coupling. The free electrons' damping isn't calculated, but taken as 0.1 eV. The transitions between bands are smeared by 0.1 eV, and their lifetimes, which would smooth peaks and dips, are left out.", "A reflectance is a flat surface's at normal incidence, and the colour is that of its mirror reflection in daylight. They and ε are means over polarisations. The film is free-standing and has that mean ε, and the sunlight is AM1.5G. The sphere is far smaller than the wavelength, and a value for a range is a mean over photon energy.", "These are the figures of the magnetic order that is given, and can change much with that order. The plasma energy and colour can be far off if the moments are false. r²SCAN misplaces the f levels of Gd, so the transitions from or to them are unreliable.", "The lowest plasmon is taken as the first energy at which ε₁ rises through zero with an ε₂ under 2, or under 5 if that zero is sharp. The strongest peak of energy loss can lie far higher. Over 8 eV ε₁ often grazes zero, so the plasmon can be many eV wide, and another zero could have counted. Its energy hasn't been tested against measurement.", "The remaining notes are on the crystal's structure and ground state.", "r²SCAN can choose the wrong magnetic order in a metal."], "values": {"unscreened_plasma_energy_of_free_electrons_eV": 3.99, "least_unscreened_plasma_energy_over_polarisations_eV": 3.72, "polarisation_of_plasmon_and_onset": "along c", "lowest_plasmon_eV": 17.47, "interband_onset_eV": null, "reflectance_percent": {"450 nm": 45, "550 nm": 48, "633 nm": 53, "650 nm": 52}, "permittivity_at_633_nm": {"ε1": 3.4, "ε2": 22}, "interband_ε2": {"0.5 eV": 36, "0.75 eV": 24, "1 eV": 21, "1.25 eV": 13, "1.5 eV": 15, "2 eV": 21, "3 eV": 10, "5 eV": 8.8}, "colour_CIELAB": {"L*": 75, "a*": 2, "b*": 5, "C*": 6}, "sunlight_absorbed_by_an_opaque_piece_percent": 49, "daylight_through_a_10_nm_film_percent": 27, "width_of_hyperbolic_range_eV": 0.0, "absorption_of_a_small_sphere_in_water_um2_per_um3": {"400 to 700 nm": 17, "700 to 1350 nm": 6.4}, "mean_interband_ε2_from_800_to_2500_nm": 21}, "structure": {"cell": {"a": 4.193, "c": 9.651}, "sites": [["Gd", "2a", 0, 0, 0], ["Tc", "2c", 0, 0.5, 0.25], ["Rh", "2d", 0, 0.5, 0.75], ["Si", "4e", 0, 0, 0.3682]], "relaxed_in": "r²SCAN", "starting_structure": "a calculated one from the Open Quantum Materials Database"}, "ground_state": {"method": "r²SCAN", "program": "dft", "energy_above_hull_meV_per_atom": 0, "magnetic_order": "ferromagnetic"}, "notes_on_the_results": {"notes": ["The free electrons' plasma energy is 3.99 eV (3.7 across c and 4.5 along c). The plasmon is given for light polarised along c, where the crystal conducts best. That polarisation's ε₁ first rises through zero at 1.32 eV, but with an ε₂ of 13 that is too damped to count as a plasmon. The lowest zero that is sharp, or has little loss, is the plasmon at 17.47 eV.", "Up to 8 eV, the mean ε₂ of the transitions between bands has a local peak of 22 at 1.9 eV. For light polarised along c, the ε₂ of the transitions between bands is already over 1 at 0.3 eV, the lowest energy that is looked at, so no onset is given. A clear window, in which it stays under 1 just above the plasmon, is looked for only where the plasmon lies under 5 eV.", "At 633 nm, depending on the polarisation, it reflects 54% across c and 52% along c, a contrast of 2 points.", "The absorption of a small sphere of it in water has no strong, clear peak between 0.5 and 5 eV, but rises to 47 μm² per μm³ by 5 eV. The sphere's plasmon needs ε₁ near −3.5 and a small ε₂.", "From 1.95 eV to 2.22 eV, ε₁ is negative for one polarisation and positive for another, and that is the widest of several such stretches. But to count as hyperbolic it has to be larger in size than ε₂ in both, and no such range is 0.05 eV wide. Within that stretch it comes nearest at 2.08 eV, where ε is 0.98 + 21i across c and −0.35 + 15i along c."]}, "run_times": {"this_property": ["r²SCAN single point with independent-particle optics (5 atoms, 1,152 k-points, 288-point k-mesh for the optics, 82 bands, k·p interpolation between the k-points, spin-polarised): 2.1 min on 4 vCPUs (Intel Xeon)."]}}